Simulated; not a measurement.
{"title": "The binding of Ru–H pairs in Cu", "host": {"structure": "face-centred cubic", "space_group": "Fm-3m (225)", "sites_in_the_supercell": 108, "its_shortest_side_Å": 10.7}, "method": "Plane-wave PAW DFT in VASP 6.6.1, at 0 K and with no zero-point energy, in one periodic supercell of the ideal crystal. The learned potential PET-MAD proposed starts, and r²SCAN relaxed them. PBEsol and RPBE are single points on those structures, scaled to each one's own volume, and might themselves prefer others. All three share r²SCAN's corrections for a denser k-mesh and for elastic images. Relaxations were at a fixed lattice, at 420 eV on a 2×2×2 shifted mesh. The pairs' began shaken, and any symmetry that they nearly ended with was then made exact. The guests' values are from final single points at 500 eV, on a 4×4×4 shifted mesh, with Gaussian smearing of 0.2 eV extrapolated to none. The denser mesh is 6×6×6 shifted, with r²SCAN's density held, so VASP warns of its stress and forces, which aren't used. The potential relaxed 33 placings of the pair, and r²SCAN 4 of those: the nearest few, and the potential's lowest. So a lower form, or a bound one further apart, can have been missed. Sites are compared without the correction for images, with a replaced atom going to the bulk. Alone, Ru was relaxed with spin. No lone moment over 0.15 μB lasted, and the pairs ran without spin. A run with spin began with a few cycles of PBEsol+U, which aren't meant to converge, so that its moments started full. No value has a U.", "definitions": "A binding energy is the total energy of the two lone guests' cells, less that of the pair's cell and the perfect one, so it's positive where they attract. It's corrected for each cell's elastic energy with its periodic images, by point dipoles in an anisotropic continuum, from r²SCAN's stresses and stiffness in all three methods. Each guest is on the site that r²SCAN found lowest for it alone, of those listed as tried, and may shift in a pair. Only the lowest place of each sort is given, and another, such as a second kind of void, can lie within 0.03 eV. The host lacks only the atoms that the guests replace. No further vacancy, antisite or third guest takes part, and nothing precipitates, though any of those may lie far lower. Spins are collinear, with no spin–orbit coupling. A relaxation volume is that by which the free crystal would swell, and a moment is that in the atom's own sphere. A guest's neighbours are the host's atoms up to 0.35 Å beyond its nearest. A lone guest's offset of under 0.1 Å from its site may only be left from a shaken start.", "lab_check": "Pairs of a substitutional and an interstitial guest missed our mark against measurements. For O with Ti, V and Ta in Nb, r²SCAN binds too weakly by 0.19, 0.14 and 0.24 eV (27, 25 and 80%), so its mean error is 37% of their mean binding, where the mark was 30%. The signs and the order are right. Those measurements (Lauf and Altstetter, Acta Metall. 27, 1979) rest on a model of trapping in alloys of a few per cent. No other host, and no interstitial but O, was checked.", "known_errors": "The cell's size is probably the largest error. Going from 108 to 256 atoms moved r²SCAN's binding energy of the closest pair by 0.004 eV (2%) for Al–Al in Cu and 0.005 (10%) for Cu–Cu in Al, but by 0.08 (48%) for Ti–O in Al, whose greatest fell by 0.06 (60%). So one of under about 0.1 eV may be the cell's, even where the methods agree. Relaxing at the coarser settings can leave 0.02 eV, which is 20% of a weak binding of 0.1 eV. In five cases, denser meshes moved r²SCAN's by up to 0.024 eV (at most 14% of a case's largest), and the other two methods', with the shared correction, by up to 0.04 (at most 42%). In two, a higher cutoff with harder datasets moved them by up to 0.008 eV (5%). Those tests moved a lone guest's relaxation volume by up to 1.3 Å³ (20%). A harder search with the same potential, from another seed, found no lower pair in 6 of 6 cases. All these tests were in Al or Cu, but for one of the self-consistent mesh in Mo. Halving the smearing moves a binding energy by 0.005 eV on average (5% of a weak one), and by up to 0.025. No second code has repeated these values.", "host's_volume_per_atom_Å³": {"r²SCAN": 11.39, "PBEsol": 11.31, "RPBE": 12.41}, "lone_guests_in_r²SCAN": {"Ru": {"site": "in place of Cu", "neighbours_Å": "12 Cu at 2.56", "off_its_site_Å": 0.0, "Bader_charge": -0.26, "moment_μB": 0.0, "relaxation_volume_Å³": 3.2, "principal_elastic_dipoles_eV": [3.3, 3.3, 3.3]}, "H": {"site": "between the sites", "other_sites_tried_eV_above_it": {"off-centre in a vacancy of Cu": 0.87}, "neighbours_Å": "6 Cu at 1.83", "Bader_charge": -0.28, "relaxation_volume_Å³": 2.7, "principal_elastic_dipoles_eV": [2.7, 2.7, 2.7]}}, "pairs": [{"distance_Å": 1.69, "binding_energy_eV": {"r²SCAN": 0.089, "PBEsol": 0.027, "RPBE": 0.159}, "of_which_the_corrections_eV": {"for_images": 0.009, "to_the_densest_mesh": 0.014}, "r²SCAN": {"shared_neighbours": 3, "change_in_relaxation_volume_Å³": 1.6, "host's_largest_move_Å": 0.14, "Ru": {"neighbours_Å": "3 Cu at 2.53, 6 Cu at 2.57, 3 Cu at 2.69", "off_its_site_Å": 0.06, "Bader_charge": -0.17}, "H": {"neighbours_Å": "3 Cu at 1.66", "Bader_charge": -0.26}}}, {"distance_Å": 1.73, "binding_energy_eV": {"r²SCAN": 0.311, "PBEsol": 0.294, "RPBE": 0.349}, "of_which_the_corrections_eV": {"for_images": 0.005, "to_the_densest_mesh": 0.02}, "r²SCAN": {"shared_neighbours": 4, "change_in_relaxation_volume_Å³": 0.4, "host's_largest_move_Å": 0.08, "Ru": {"neighbours_Å": "4 Cu at 2.54, 4 Cu at 2.57, 4 Cu at 2.62", "off_its_site_Å": 0.03, "Bader_charge": -0.22}, "H": {"neighbours_Å": "4 Cu at 1.87, 1 Cu at 1.92", "Bader_charge": -0.25}}}, {"distance_Å": 3.2, "binding_energy_eV": {"r²SCAN": -0.075, "PBEsol": -0.07, "RPBE": -0.057}, "of_which_the_corrections_eV": {"for_images": 0.004, "to_the_densest_mesh": 0.007}, "r²SCAN": {"shared_neighbours": 3, "change_in_relaxation_volume_Å³": 0.0, "host's_largest_move_Å": 0.05, "Ru": {"neighbours_Å": "3 Cu at 2.54, 6 Cu at 2.56, 3 Cu at 2.59", "off_its_site_Å": 0.04, "Bader_charge": -0.26}, "H": {"neighbours_Å": "3 Cu at 1.80, 3 Cu at 1.86", "Bader_charge": -0.27}}}, {"distance_Å": 4.01, "binding_energy_eV": {"r²SCAN": 0.04, "PBEsol": 0.037, "RPBE": 0.052}, "of_which_the_corrections_eV": {"for_images": 0.004, "to_the_densest_mesh": 0.007}, "r²SCAN": {"shared_neighbours": 1, "change_in_relaxation_volume_Å³": 0.1, "host's_largest_move_Å": 0.05, "Ru": {"neighbours_Å": "1 Cu at 2.54, 6 Cu at 2.55, 3 Cu at 2.56, 2 Cu at 2.57", "off_its_site_Å": 0.01, "Bader_charge": -0.26}, "H": {"neighbours_Å": "1 Cu at 1.81, 1 Cu at 1.82, 4 Cu at 1.83", "Bader_charge": -0.28}}}], "greatest_binding_energy_of_these_eV": {"r²SCAN": 0.311, "PBEsol": 0.294, "RPBE": 0.349}, "the_methods'_agreement": {"r²SCAN's_lowest_form_within_0.15_Å_of_the_closest": "attracts in r²SCAN, PBEsol and RPBE", "each_method's_lowest_form": "attracts in r²SCAN, PBEsol and RPBE", "methods_that_prefer_another_form_than_r²SCAN's_by_over_0.02_eV": "none"}, "pairing_constant": {"about": "The number of pairs over the product of the lone guests' numbers, all three counted per host atom, in a dilute solution at equilibrium. It's summed over the listed forms that bind, each by its number of orientations, and has no vibrational or magnetic entropy, so it's good only to an order of magnitude at best. It's less sure where a lone guest rattles on its site, as F does in Cu, whose 24 orientations could as well count as one. The guests may not move fast enough to reach it.", "log10_at_100_°C": {"r²SCAN": 5.0, "PBEsol": 4.7, "RPBE": 5.5}, "log10_at_400_°C": {"r²SCAN": 3.1, "PBEsol": 3.0, "RPBE": 3.4}}, "atoms_near_r²SCAN's_lowest_pair_Å": "Ru 0.00 0.00 0.00; H 0.00 0.00 1.73; Cu 1.86 0.00 1.84; Cu -1.86 0.00 1.84; Cu 0.00 1.86 1.84; Cu 0.00 -1.86 1.84; Cu 0.00 0.00 3.65; Cu 1.82 0.00 -1.78; Cu -1.82 0.00 -1.78; Cu 0.00 1.82 -1.78; Cu 0.00 -1.82 -1.78; Cu 1.82 1.82 0.03; Cu -1.82 1.82 0.03; Cu 1.82 -1.82 0.03; Cu -1.82 -1.82 0.03; Cu 1.80 1.80 3.62; Cu -1.80 1.80 3.62; Cu 1.80 -1.80 3.62; Cu -1.80 -1.80 3.62", "run_times": ["a reference's energy against its size, by r²SCAN in VASP (1 atoms): 138 s on 32 vCPUs (AMD EPYC).", "a reference's energy against its size, by PBEsol in VASP (1 atoms): 50 s on 32 vCPUs (AMD EPYC).", "a reference's energy against its size, by RPBE in VASP (1 atoms): 55 s on 32 vCPUs (AMD EPYC).", "a relaxation by r²SCAN at the quick settings, in VASP, 11 runs (108 to 109 atoms): 539 to 6,987 s each on 32 vCPUs (AMD EPYC, Intel Xeon).", "the strained host, for its stiffness, by r²SCAN in VASP, 6 runs (1 atoms): 391 to 592 s each on 32 vCPUs (AMD EPYC).", "tests of the perfect cell for a distortion and a moment, by r²SCAN in VASP (108 atoms): 4,659 s on 32 vCPUs (AMD EPYC).", "a single point by r²SCAN at the final settings, and on a denser mesh with its density held, in VASP, 8 runs (108 to 109 atoms): 1,331 to 10,046 s each on 32 vCPUs (AMD EPYC, Intel Xeon).", "a search with the learned potential PET-MAD, 6 runs: 29 to 152 s each on 8 vCPUs (AMD EPYC, Intel Xeon).", "a single point by PBEsol at the final settings, in VASP, 7 runs (108 to 109 atoms): 366 to 1,932 s each on 32 vCPUs (AMD EPYC, Intel Xeon).", "a single point by RPBE at the final settings, in VASP, 7 runs (108 to 109 atoms): 449 to 2,231 s each on 32 vCPUs (AMD EPYC, Intel Xeon)."]}